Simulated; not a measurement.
{"material": "amorphous Ga₀.₉Mg₀.₁O₁.₄₅ on Ge", "family": "amorphous insulators on silicon, germanium and other cubic channels", "design": {"channel": "Ge", "host": "Ga", "guest": "Mg", "share": 0.1, "nitrogen": 0}, "what": "band alignment of amorphous Ga₀.₉Mg₀.₁O₁.₄₅ and Ge(001), as the mean of 10 stacks", "method": "A stack is periodic, with two abrupt interfaces on Ge(001), and has no native oxide, interlayer, hydrogen or fixed charge. The insulator has just enough extra anions to take the electrons of the faces' cut bonds. The insulator was melted and quenched between the faces by the learned potential PET-MAD, with every mass set to 25 u, under restraints that keep the channel whole, its back bonds free of anions, the anions apart and the film unpolarised. Then r²SCAN relaxed it for up to about eight steps at one k-point, with the channel's inner planes held, and lined up the two sides by the potentials at their atoms. The insulator's edges are medians over 6 cells of the glass alone, which PET-MAD quenched and r²SCAN relaxed. They are from PBE0 with 1/ε∞ of exact exchange, in one snapshot of PET-MAD's zero-point and 300 K vibrations. The channel's edges are HSE06's at r²SCAN's lattice, with the valence edge raised as spin–orbit coupling raises r²SCAN's. The code is our DFT code, but for the channel's lattice and spin–orbit shift and the glass's ε∞, which are VASP's. The optical permittivity is from r²SCAN in VASP.", "check_against_measurements": {"summary": "This method failed its check, against internal photoemission from one group on 12 channels and photoemission from seven groups on silicon. Between channels, a change in the insulator's conduction edge over the channel's valence edge was 0.68 eV off (root mean square), where 0.5 was allowed and predicting no change gives 0.70. A change of insulator was 0.69 eV off for electrons, against 0.64, and 0.87 for holes, against 0.92. Without silica, both were about twice as far off as predicting no change. Against internal photoemission, the conduction edges of insulators other than silica lay 0.5 eV too low on silicon, on average, and 0.5 eV too high on germanium. Barriers for holes were 0.7 eV too high on average, and Al₂O₃'s and HfO₂'s on silicon 0.9 to 2.3 eV too high. Nine of the alloy channels weren't compared, SiGe among them. The channel's gap, which the barrier for electrons subtracts, is unchecked, as are the density, the permittivity and the bonds.", "properties": {}}, "caveats": ["The potential feels no long-range field, and it sets where the ions near the interface end up, and so the interface's dipole. Melting eight pairs again in r²SCAN moved their mean barriers by up to 0.7 eV, and the standard errors leave that out.", "A stack has a gap if r²SCAN gives it over 0.3 eV at its one k-point. The others are averaged in, and the mean is unsound if they are the majority.", "By our own rule, a cell is partly crystallised if its cations' strongest Bragg peak is over half a perfect crystal's. Glassy ones have 0.15 to 0.4 of it, and some lie between.", "The hybrid's gaps of these glasses can miss those of real films by about 2 eV either way. Silica's is 9.9 eV against a measured 8.9 (Afanas'ev and Stesmans, 2000)."], "percent_of_stacks_with_a_gap": 90.0, "channel_gap_ev": 0.618, "values": {"electron_barrier_ev": 0.499, "hole_barrier_ev": 3.71, "insulator_gap_ev": 4.827, "density_g_cm3": 4.902, "optical_permittivity": 3.379}, "standard_errors_of_sampling": {"electron_barrier_ev": 0.165, "hole_barrier_ev": 0.162, "insulator_gap_ev": 0.089, "density_g_cm3": 0.058, "optical_permittivity": 0.043}, "standard_deviation_between_stacks_ev": 0.492, "with_the_glass_edges_from": {"r2scan": {"electron_barrier_ev": -0.238, "hole_barrier_ev": 2.315}, "hse06": {"electron_barrier_ev": 0.109, "hole_barrier_ev": 3.136}, "dielectric_dependent_pbe0_at_rest": {"electron_barrier_ev": 0.597, "hole_barrier_ev": 3.866}}, "partly_crystallised_but_counted_with_the_rest": {"stacks": "0 of 10", "cells_of_the_glass": "0 of 6"}, "definitions": "The barrier for holes is the channel's valence edge less the insulator's, and that for electrons is the insulator's conduction edge less the channel's. By our own rule, the glass's valence edge passes over one filled level for every 20 anions, which in oxides usually puts it 0.2 to 0.7 eV under the highest, and with nitrogen can put it further. Its conduction edge passes over up to as many empty levels that are spread over fewer than ten atoms.", "run_times": ["r²SCAN and HSE06 on the channel's crystal in our DFT code (8 atoms): 44 s on 16 vCPUs (Intel Xeon).", "melt, quench and vibrations of the glass with PET-MAD, 6 runs (125 atoms): 1,055 to 1,255 s each on 4 vCPUs (Intel Xeon).", "r²SCAN relaxation of the glass in our DFT code, 6 runs (125 atoms): 165 to 654 s each on 16 vCPUs (AMD EPYC, Intel Xeon).", "levels of the glass in our DFT code, once with HSE06 and twice with dielectric-dependent PBE0, 6 runs (125 atoms): 412 to 789 s each on 16 vCPUs (AMD EPYC, Intel Xeon).", "melt and quench of the insulator on the channel with PET-MAD, 10 runs (256 atoms): 844 to 1,543 s each on 16 vCPUs (AMD EPYC, Intel Xeon).", "r²SCAN relaxation of the stack in our DFT code, 10 runs (256 atoms): 254 to 946 s each on 16 vCPUs (AMD EPYC, Intel Xeon)."]}